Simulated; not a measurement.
{"material": "amorphous Hf₅₀Si₃₇La₁₃ oxynitride with 13% N", "family": "amorphous high-κ oxides", "design": {"base": "Hf", "second": "La", "second_percent": 13, "third": "Si", "third_percent": 37, "fourth": null, "fourth_percent": 0, "nitrogen": 13}, "nominal_atomic_percent": {"Hf": 17.75, "La": 4.62, "N": 8.39, "O": 56.12, "Si": 13.14}, "method": "One cell of this glass, which learned potentials quenched from the melt and DFT then relaxed. One cell's values scatter about the glass's. Springs kept the hot anions from pairing. So fast a quench leaves more disorder than a real glass has, and the composition may really crystallise or unmix. VASP then calculated the cells in r²SCAN+rVV10 at one k-point, without spin. A cell counts as relaxed if no force is over 0.15 eV/Å. A learned potential proposes how the ions follow a strain or a field, and directions in which it slides are pinned. That can leave one cell's modulus a fifth too high. The moduli are Voigt's averages, an upper bound. Neighbours are counted within 1.32 times the cation's usual distance to its three nearest anions, and their means are over the cations. The mean bond length averages each kind of bond's median. The formation energy is from the elements' crystals and molecules, whose runs had their own cutoff and k-meshes, with no correction. The electrons' responses are plain r²SCAN's. The spectrum is of independent electrons on a finer mesh, with the empty bands raised by HSE06's shift. Tauc's line is fitted where α is 30,000 to 200,000 per cm, and no gap is given where it ends well below the cells' lowest transitions. The index is at 633 nm, from ε∞ in a finite field, with that spectrum's dispersion.", "check_against_measurements": {"summary": "Against measurements on dense films and bulk glasses of oxides and oxynitrides, this method's mean error, and its root-mean-square error in a change, were: density 1% low and 5% (45 cases); Young's modulus 18% low and 21% (29 cases); index 1% high and 3% (34 cases); dielectric constant κ 3% low and 37% (76 cases); Tauc gap 13% low and 23% (31 cases, and 1 with no value). Over amorphous materials of all sorts, they were 1% high and 2% for 50 bond lengths, and 1% high and 13% for 53 coordination numbers. No formation energy or thermal conductivity was compared.", "properties": {"density": {"bar": "met", "least_change_taken_as_resolved": "12%"}, "Young's modulus": {"bar": "missed, with an error in a change of 21% (23% among films), against a bar of 11% and 64% for predicting no change", "least_change_taken_as_resolved": "26%"}, "refractive index": {"bar": "missed, with an error in a change of 4.1% among films, against a bar of 3.5% and 19% for predicting no change", "least_change_taken_as_resolved": "7%"}, "dielectric constant κ": {"bar": "missed, with an error in a change of 37% (45% among films), against a bar of 15% and 90% for predicting no change", "least_change_taken_as_resolved": "57%"}, "Tauc gap": {"bar": "missed, with an error in a change of 23%, against a bar of 9% and 39% for predicting no change", "least_change_taken_as_resolved": "26%"}, "mean bond length": {"bar": "missed, with an error in a change of 2.7% among films, against a bar of 2% and 22% for predicting no change", "least_change_taken_as_resolved": "4%"}, "mean coordination number": {"bar": "missed, with an error in a change of 13% (15% among films), against a bar of 10% and 69% for predicting no change", "least_change_taken_as_resolved": "17%"}}}, "atoms_in_the_cell": {"Hf": 18, "La": 5, "N": 9, "O": 58, "Si": 14}, "density_g_per_cm3": 6.236, "youngs_modulus_gpa": 107.703, "mean_coordination": 5.432, "mean_bond_length_angstrom": 2.059, "formation_energy_ev_per_atom": -3.156, "static_dielectric_constant": 12.256, "refractive_index": 1.916, "tauc_gap_ev": 4.617, "bulk_modulus_gpa": 92.453, "shear_modulus_gpa": 41.239, "electronic_dielectric_constant": 3.566, "hse06_gap_between_levels_at_gamma_ev": 4.272, "failures": [], "structure_from_the_learned_potential": {"cubic_cell_side_angstrom": 11.288, "positions_angstrom": {"Hf": [[8.177, 3.499, 10.162], [3.577, 1.292, 6.094], [9.993, 6.519, 0.418], [4.365, 4.259, 4.784], [7.684, 2.071, 3.969], [4.367, 11.173, 9.144], [9.208, 4.609, 6.407], [2.343, 3.73, 0.921], [0.913, 5.402, 3.228], [6.727, 1.884, 7.094], [3.846, 9.656, 3.162], [6.819, 0.125, 0.76], [2.711, 0.303, 0.781], [3.88, 6.436, 1.439], [0.731, 7.866, 6.023], [5.789, 10.158, 5.693], [1.193, 11.0, 4.224], [4.574, 1.398, 3.048]], "La": [[9.328, 10.771, 5.876], [6.079, 7.07, 4.168], [4.801, 4.288, 9.362], [6.518, 4.366, 1.54], [1.664, 8.458, 10.257]], "N": [[1.235, 1.691, 5.376], [11.049, 10.302, 2.876], [4.686, 5.867, 5.896], [1.191, 3.324, 2.697], [11.081, 0.736, 7.605], [3.409, 2.454, 4.339], [1.313, 1.709, 10.84], [4.305, 0.017, 4.703], [1.956, 5.733, 1.535]], "O": [[2.385, 0.387, 2.818], [5.842, 0.26, 10.283], [4.492, 9.181, 8.917], [3.625, 2.123, 1.31], [0.856, 7.062, 4.333], [10.618, 3.246, 6.592], [9.015, 7.793, 8.136], [5.845, 9.391, 3.867], [0.748, 9.484, 8.483], [7.193, 0.567, 5.422], [6.589, 1.057, 2.578], [7.822, 5.835, 3.126], [6.527, 9.422, 0.736], [3.618, 1.889, 9.296], [10.343, 5.65, 2.273], [7.884, 3.136, 5.85], [6.553, 4.712, 10.555], [0.631, 10.638, 0.373], [3.8, 7.409, 10.813], [2.281, 9.431, 4.41], [2.5, 7.467, 6.902], [2.085, 4.503, 4.824], [2.511, 0.018, 7.455], [10.558, 1.278, 1.332], [4.227, 4.59, 0.549], [9.368, 0.813, 3.761], [9.703, 2.606, 9.175], [4.94, 2.792, 6.479], [2.935, 10.556, 10.414], [10.147, 0.291, 10.09], [10.854, 6.816, 9.851], [9.143, 4.802, 0.054], [9.179, 5.172, 8.386], [7.57, 9.121, 6.27], [7.513, 2.16, 0.165], [4.551, 11.021, 1.664], [6.025, 6.842, 1.303], [8.645, 3.476, 2.9], [5.269, 0.318, 7.277], [2.326, 3.983, 10.12], [9.918, 8.462, 5.773], [11.026, 6.443, 7.153], [4.554, 6.687, 8.405], [4.026, 7.73, 2.959], [5.873, 3.035, 3.813], [0.524, 10.128, 6.048], [8.102, 6.427, 6.022], [8.428, 0.675, 7.868], [10.05, 4.958, 4.6], [6.365, 7.644, 10.107], [0.034, 8.163, 0.92], [2.247, 9.384, 1.605], [4.862, 8.487, 6.277], [1.558, 2.681, 7.963], [4.732, 5.246, 3.065], [6.821, 3.074, 8.6], [8.649, 10.87, 1.444], [8.423, 7.587, 0.466]], "Si": [[11.205, 0.8, 11.215], [9.172, 4.99, 3.241], [0.595, 9.49, 1.625], [8.605, 7.867, 6.547], [0.458, 2.172, 6.857], [9.77, 1.091, 8.716], [2.098, 2.491, 9.507], [4.857, 7.791, 9.594], [0.982, 10.737, 7.53], [6.84, 7.907, 0.371], [4.094, 7.128, 6.81], [10.051, 6.55, 8.462], [9.839, 0.168, 2.322], [1.811, 2.95, 4.209]]}}, "structure_relaxed_by_dft": {"cubic_cell_side_angstrom": 11.255, "positions_angstrom": {"Hf": [[8.168, 3.508, 10.118], [3.548, 1.298, 6.088], [9.981, 6.504, 0.426], [4.348, 4.251, 4.785], [7.663, 2.07, 3.961], [4.348, 11.139, 9.105], [9.175, 4.605, 6.393], [2.337, 3.738, 0.892], [0.92, 5.389, 3.217], [6.699, 1.888, 7.063], [3.855, 9.64, 3.156], [6.781, 0.126, 0.765], [2.698, 0.294, 0.777], [3.889, 6.419, 1.444], [0.715, 7.841, 6.013], [5.774, 10.14, 5.69], [1.196, 10.968, 4.213], [4.551, 1.414, 3.036]], "La": [[9.307, 10.751, 5.847], [6.074, 7.058, 4.156], [4.795, 4.271, 9.307], [6.507, 4.34, 1.533], [1.675, 8.418, 10.231]], "N": [[1.219, 1.667, 5.354], [11.016, 10.264, 2.87], [4.66, 5.877, 5.861], [1.185, 3.319, 2.674], [11.046, 0.714, 7.587], [3.382, 2.451, 4.333], [1.286, 1.704, 10.78], [4.302, 0.034, 4.692], [1.952, 5.724, 1.504]], "O": [[2.402, 0.381, 2.818], [5.817, 0.271, 10.246], [4.497, 9.156, 8.877], [3.601, 2.12, 1.294], [0.852, 7.054, 4.318], [10.562, 3.219, 6.581], [8.997, 7.76, 8.139], [5.844, 9.374, 3.858], [0.732, 9.425, 8.461], [7.178, 0.569, 5.402], [6.568, 1.086, 2.558], [7.813, 5.822, 3.114], [6.488, 9.395, 0.727], [3.6, 1.88, 9.266], [10.329, 5.637, 2.263], [7.848, 3.141, 5.824], [6.539, 4.706, 10.516], [0.628, 10.607, 0.375], [3.811, 7.398, 10.788], [2.286, 9.401, 4.401], [2.473, 7.459, 6.925], [2.06, 4.484, 4.827], [2.505, 11.248, 7.443], [10.514, 1.274, 1.325], [4.216, 4.572, 0.541], [9.356, 0.818, 3.766], [9.711, 2.591, 9.172], [4.906, 2.813, 6.489], [2.922, 10.514, 10.375], [10.088, 0.249, 10.06], [10.849, 6.75, 9.826], [9.104, 4.795, 0.08], [9.121, 5.133, 8.39], [7.549, 9.111, 6.273], [7.492, 2.162, 0.154], [4.551, 10.995, 1.649], [6.02, 6.817, 1.295], [8.63, 3.458, 2.879], [5.246, 0.327, 7.247], [2.313, 3.989, 10.057], [9.889, 8.437, 5.772], [10.963, 6.375, 7.112], [4.545, 6.663, 8.378], [4.014, 7.709, 2.957], [5.848, 3.025, 3.823], [0.53, 10.083, 6.028], [8.057, 6.415, 6.017], [8.399, 0.692, 7.828], [10.03, 4.944, 4.592], [6.376, 7.618, 10.061], [0.057, 8.122, 0.918], [2.252, 9.369, 1.591], [4.83, 8.481, 6.258], [1.563, 2.663, 7.912], [4.732, 5.231, 3.053], [6.817, 3.067, 8.574], [8.602, 10.826, 1.474], [8.425, 7.595, 0.465]], "Si": [[11.152, 0.792, 11.17], [9.162, 4.97, 3.225], [0.598, 9.457, 1.626], [8.572, 7.849, 6.556], [0.446, 2.151, 6.824], [9.739, 1.077, 8.693], [2.079, 2.489, 9.465], [4.865, 7.77, 9.561], [0.975, 10.683, 7.515], [6.839, 7.886, 0.364], [4.068, 7.122, 6.794], [10.021, 6.502, 8.451], [9.811, 0.16, 2.322], [1.782, 2.932, 4.193]]}}, "run_times": ["melt and quench on the learned potential PET-MAD-S 1.6 (with VASP's single points, to correct its pressure), 6 runs (96 to 104 atoms): 10,088 to 12,034 s each on 4 vCPUs (AMD EPYC).", "r²SCAN+rVV10 relaxation in VASP, 6 runs (96 to 104 atoms): 587 to 8,199 s each on 16 vCPUs (AMD EPYC, Intel Xeon).", "r²SCAN response to a field in VASP, 4 runs (96 to 104 atoms): 1,869 to 2,822 s each on 16 vCPUs (AMD EPYC).", "r²SCAN+rVV10 force constants in VASP, 4 runs (96 to 104 atoms): 515 to 1,777 s each on 16 vCPUs (AMD EPYC, Intel Xeon).", "r²SCAN+rVV10 elastic constants in VASP, 6 runs (96 to 104 atoms): 830 to 3,437 s each on 16 vCPUs (AMD EPYC, Intel Xeon).", "HSE06 levels in VASP, 4 runs (96 to 104 atoms): 299 to 462 s each on 16 vCPUs (AMD EPYC).", "r²SCAN optical spectrum in VASP, 4 runs (96 to 104 atoms): 870 to 1,578 s each on 16 vCPUs (AMD EPYC)."]}